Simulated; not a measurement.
{"property": "XPS core-level shifts at a defect", "host": "zinc-blende GaAs", "formula": "GaAs", "space_group": "F-43m", "defect": "As on a site of Ga next to Zn on a site of Ga", "symbol": "As_Ga–Zn_Ga(-1)", "charge": -1, "series": ["Core-level shifts of Zn in zinc-blende GaAs", "Core-level shifts of the host's atoms around a guest on a site of Ga next to As on a site of Ga in zinc-blende GaAs"], "method": "Every value is calculated by DFT, and not measured, in the plane-wave PAW program VASP 6.6.1. The cell has 216 sites, on a lattice from r²SCAN in our DFT code, with one mean-value k-point, a cutoff of 410 eV, a finer grid for the density than usual and the PAW files As_GW, Ga_GW and Zn. The start is the lowest state of this charge in an earlier search of many sites, shapes and spins, in r²SCAN and HSE06. Its relaxation is in the meta-GGA r²SCAN, as a closed shell. That state's bonds, charges and core levels are used to choose at most three atoms, within 5.5 Å of the defect. On that structure, r²SCAN, the screened hybrid HSE06 and the GGA PBEsol give each one's binding energy as the difference of two total energies (ΔSCF), without and with a whole core hole. Its electron leaves the cell, the valence electrons relax, and the atoms and the other core electrons are held. The hole has no spin, and there is no spin–orbit coupling. Such an energy holds a constant of the PAW file, so only its shift is given, from a reference in the same supercell. Our own code aligns each cell with the perfect one by its far atoms' core levels, and takes out the potential of a charged defect's images, as Kumagai and Oba's point charges (Phys. Rev. B 89, 195205) in the crystal's calculated static permittivity. Bader charges are from critic2, with the smooth valence density summed in the whole density's basins, so they can differ from all-electron ones. The warm-ups start from neutral atoms' density, which in a charged cell draws a harmless warning from VASP's mixer (BRMIX).", "definitions": "A positive shift is to a higher binding energy. It's that between two peaks of one sample, with one Fermi level, in the limit of few defects. A defect that moves the Fermi level also moves all the peaks together, which isn't counted. A charged defect's own potential is counted, with no screening by free carriers or by a nearby defect of the other sign. The initial-state part is from the Kohn–Sham core level in the ground state, and the screening part is the rest, which is negative where the electrons screen the hole better than at the reference. The final state is the one that an SCF with a closed shell reached, and there are no satellites, widths or intensities. Few atoms lie beside a dilute defect, so a shift doesn't show that its peak could be seen. A small v is a vacancy.", "lab_check": "This method missed its lab check, whose mark was a mean miss of 25%. On 36 shifts of a host's atom with one or two known bonds changed, r²SCAN's mean miss was 0.63 eV, or 56% of the measured shifts' mean size (59% in HSE06 and 52% in PBEsol). Of the 34 that were measured at 0.3 eV or more, it gave 33 the right sign and 1 almost no shift, but it gave the smaller shift of Si–H in silicon the wrong sign. All are lines of O, C, Si, Ge or As, so no metal's line was checked, and none was measured at a lone defect in a bulk crystal. They are of the same bond at a surface, at an interface or in a film, where its strain, screening and charge differ. Our shift was too large in 13 of the 14 where our defect was charged (mostly O–H), and too small in 15 of the 22 where it was neutral. On 6 shifts between two forms of a guest, mostly in heavily doped or implanted samples, r²SCAN's mean miss was 2.55 eV (89%), with every sign right. Most of that miss is from two shifts in SiO₂ between forms of opposite charge, which it made about 2.5 times too large.", "known_error": "In our tests in r²SCAN, a cell about twice as large moved 35 shifts at 16 charged defects by a mean 0.02 eV (1.5% of their mean size) and at most 0.08, and 12 shifts at 6 neutral ones by a mean 0.04 eV (6%) and at most 0.15, at a deep defect in silicon. A cutoff of 600 eV with harder PAW files for the light elements moved 20 shifts by a mean 0.01 eV (0.7%). Like atoms' core levels in the perfect cells differ by up to 0.04 eV, and mostly by under 0.01, so a shift of under 0.1 eV means little. Searching 61 defects again, with three times the random moves, found a lower state at 7 of their 183 stable charges (4%).", "notes": ["With one k-point, atoms that should be alike beside a deep defect in silicon can differ in their places and shifts, and the most shifted of them is the one given. This host's narrow gap probably gives it the same error.", "This PAW file for As freezes the shallow 3d shell that holds the hole, which can put its shifts off, above all beside O or F. "], "lines": [{"line": "Zn 2p", "atom": "Zn2", "which": "the defect's own Zn", "neighbours_in_r²SCAN": "4 As at 2.43 to 2.46 Å", "Bader_charge_in_r²SCAN_e": 0.56, "against": "the line of Zn_Ga(-1) in the same crystal", "shift_eV": {"r²SCAN": 0.08, "HSE06": 0.09, "PBEsol": 0.08}, "agreement_between_methods": "The three methods agree that it's within 0.1 eV of zero. They span 0.01 eV.", "parts_in_r²SCAN_eV": {"initial_state": 0.1, "screening": -0.02}, "alignment_and_images_included_in_r²SCAN_eV": 0.02, "reference_sites_in_r²SCAN": [{"neighbours": "4 As at 2.44 Å", "Bader_charge_e": 0.55}]}, {"line": "As 3d", "atom": "As1", "which": "part of the defect itself, on no site of As's own or sharing one", "neighbours_in_r²SCAN": "4 As at 2.53 to 2.61 Å", "Bader_charge_in_r²SCAN_e": 0.21, "against": "the line of As in the perfect crystal", "note": "With the hole the far atoms feel only part of the charge that they do of a hole in the perfect crystal (74% in r²SCAN and 57% in PBEsol). So some charge may have fallen towards that hole, or another final state may lie close by, and this shift is less sure.", "shift_eV": {"r²SCAN": 0.5, "HSE06": 0.56, "PBEsol": 0.42}, "agreement_between_methods": "The three methods agree on the sign. They span 0.14 eV, or 28% of their mean size.", "parts_in_r²SCAN_eV": {"initial_state": 0.64, "screening": -0.14}, "alignment_and_images_included_in_r²SCAN_eV": -0.17, "reference_sites_in_r²SCAN": [{"neighbours": "4 Ga at 2.45 Å", "Bader_charge_e": -0.67}]}, {"line": "As 3d", "atom": "As3", "which": "of the As at and around the defect, the one with the largest negative initial-state shift, which is on or near a site of its own, 2.4 Å from the nearest part of the defect", "neighbours_in_r²SCAN": "3 Ga at 2.42 to 2.43 Å and 1 Zn at 2.43 Å", "Bader_charge_in_r²SCAN_e": -0.67, "against": "the line of As in the perfect crystal", "shift_eV": {"r²SCAN": -0.48, "HSE06": -0.5, "PBEsol": -0.43}, "agreement_between_methods": "The three methods agree on the sign. They span 0.07 eV, or 15% of their mean size.", "parts_in_r²SCAN_eV": {"initial_state": -0.51, "screening": 0.03}, "alignment_and_images_included_in_r²SCAN_eV": -0.17, "reference_sites_in_r²SCAN": [{"neighbours": "4 Ga at 2.45 Å", "Bader_charge_e": -0.67}]}], "structure_in_r²SCAN": {"shape": "One As lies on a 4-fold site of Ga, with 4 As at 2.53 to 2.61 Å. One Zn lies on a 4-fold site of Ga, with 4 As at 2.43 to 2.46 Å. Those two atoms are 4.06 Å apart.", "largest_force_eV_per_Å": 0.02, "triplet_above_the_closed_shell_at_this_structure_and_k_point_eV": 0.81, "nearest_and_most_shifted_atoms": {"columns": "atom, x, y and z (Å from the defect's middle), Bader charge (e), and initial-state shift (eV; As 3d, Ga 2p and Zn 2p) from its own site in the perfect crystal, or for one of the defect's own atoms from its reference. The initial-state shifts of Ga are rough here, with the d shell frozen, which has moved them by up to 0.6 eV, or more than their size", "rows": ["As1 1.437 0.007 1.436 +0.21 +0.64", "Zn2 -1.436 -0.007 -1.436 +0.56 +0.10", "As3 -2.867 -1.383 -0.033 -0.67 -0.51", "As4 -0.033 -1.383 -2.867 -0.67 -0.51", "As5 -2.835 1.431 -2.835 -0.67 -0.49", "As6 -0.035 1.443 -0.036 -0.53 -0.17", "As7 2.887 1.603 2.886 -0.57 -0.15", "As8 -0.183 -1.457 2.873 -0.57 -0.20", "As9 2.874 -1.457 -0.184 -0.57 -0.20", "Ga10 4.228 0.060 4.228 +0.66 -0.13", "Ga11 1.356 -2.797 4.220 +0.66 -0.13", "Ga12 4.221 -2.797 1.356 +0.66 -0.13", "Ga13 -4.276 -2.795 -1.420 +0.66 -0.27", "Ga14 -1.420 -2.795 -4.276 +0.66 -0.27", "Ga15 -1.527 -2.834 1.374 +0.66 -0.33", "Ga16 1.374 -2.834 -1.527 +0.66 -0.33"]}, "references": {"Zn_Ga(-1)": "One Zn lies on a 4-fold site of Ga, with 4 As at 2.44 Å."}, "primitive_cell_Å": ["2.8340 -2.8341 0.0000", "-2.8340 0.0000 -2.8340", "2.8340 2.8341 0.0000"], "supercell_matrix": [[3, 6, 3], [3, 0, 3], [3, 0, -3]], "nearest_image_Å": 17}, "run_times": ["r²SCAN relaxation in VASP, with core levels and a triplet's single point, 2 runs (216 atoms): 802 to 1,131 s each on 16 vCPUs (AMD EPYC).", "r²SCAN relaxation of the perfect cell in VASP, with core levels (216 atoms): 655 s on 16 vCPUs (AMD EPYC).", "r²SCAN single point in VASP, and its Bader charges in critic2, 3 runs (216 atoms): 817 to 976 s each on 16 vCPUs (AMD EPYC).", "r²SCAN single points without a core hole and with each, in VASP, from a semilocal warm-up, 3 runs (216 atoms): 895 to 3,066 s each on 16 vCPUs (AMD EPYC, Intel Xeon).", "HSE06 single point without a core hole, in VASP, from a semilocal warm-up, 3 runs (216 atoms): 1,531 to 2,607 s each on 16 vCPUs (AMD EPYC, Intel Xeon).", "HSE06 single point with a core hole, in VASP, from a semilocal warm-up, 5 runs (216 atoms): 1,543 to 2,286 s each on 16 vCPUs (AMD EPYC, Intel Xeon).", "PBEsol single points without a core hole and with each, in VASP, from a semilocal warm-up, 3 runs (216 atoms): 403 to 1,125 s each on 16 vCPUs (AMD EPYC).", "PBEsol single point without a core hole, in VASP, from a semilocal warm-up (216 atoms): 140 s on 16 vCPUs (Intel Xeon)."]}